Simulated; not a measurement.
{"formula": "Ca6As3P", "space_group": "P2_1/c", "property": "Bader charges", "method": {"name": "r²SCAN+rVV10, with Bader's analysis of the density", "program": "our DFT code", "known_error": "In our tests on over 100 crystals, our DFT code's and VASP's mean charges of an element differed by 0.01 e in the median, and by about 0.3 e at most, in perchlorates, where our DFT code's match a calculation with all the electrons."}, "notes": ["A Bader charge is not an oxidation state: in a salt it's usually smaller, and in an alloy it also counts how the atoms share the space.", "Our own script averages the atoms' charges, and gives any maximum of the density on a bond between two like atoms of a non-metal or metalloid to those atoms.", "The remaining notes are on the crystal's structure and ground state.", "The gap in r²SCAN+rVV10 is typically 20 to 30% too narrow, by our tests."], "structure": {"cell": {"a": 7.226, "b": 7.651, "c": 12.611, "beta": 124.7}, "sites": [["Ca", "4e", 0.1183, 0.186, 0.4295], ["Ca", "4e", 0.2369, 0.6935, 0.4225], ["Ca", "4e", 0.4001, 0.078, 0.2528], ["As", "2a", 0, 0, 0], ["As", "4e", 0.2233, 0.0725, 0.7474], ["P", "2d", 0.5, 0, 0.5]], "relaxed_in": "r²SCAN+rVV10", "starting_structure": "a calculated one from the Alexandria database"}, "values": {"mean_charges_e": {"Ca": 1.41, "As": -2.11, "P": -2.14}, "mean_basin_volumes_Å3": {"Ca": 16.0, "As": 49.3, "P": 42.6}}, "ground_state": {"method": "r²SCAN+rVV10", "program": "our DFT code", "energy_above_hull_meV_per_atom": 55, "magnetic_order": "none"}, "run_times": {"this_property": ["Our DFT code, r²SCAN+rVV10 single point with Bader charges (20 atoms, 72 k-points): 20 s on 16 vCPUs (AMD EPYC)."]}}